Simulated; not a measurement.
{"material": "amorphous SiO₂/largely crystalline HfO₂ with an oxide layer of Zr, at 3.6×10¹⁴ cations/cm²", "family": "thinner and thicker dipole layers between amorphous silica and largely crystalline hafnia", "design": {"dopant": "Zr", "codopant": null, "share": 50, "cations": 4}, "added_cations_1e14_per_cm2": {"Zr": 3.63}, "method": "Learned potentials made this structure. NEP89 quenched the two films, and PET-MAD relaxed them, and then, with every mass set to 25 u, melted the middle of the stack at 5000 K, held it at 3200 K for 4.5 ps, cooled it to 1400 K in 9 ps and then to 100 K, and relaxed it. r²SCAN at 500 eV (PAW, Γ point, dipole correction) then relaxed it for up to 12 steps, towards 0.12 eV/Å. Atoms tagged 0 stayed where the potentials put them, and those tagged 2 moved as one body. The undoped stacks' and crystalline oxides' values were calculated beforehand in the DFT code, with the same PAW files. A threshold shift is the vacuum step of a blank, which is the same stack with a layer of HfO₂, less this stack's. The blank's layer has as many cations as this one. What HSE06 adds to the blank is taken from a blank with eight. No cell was tested for whether bonds still join the silica to the hafnia.", "check_against_measurements": "At this dose the method failed its check. With La, Al and Y, mean shifts from the blank were 0.165 V off, where predicting no shift gives 0.166, though the three came out in the measured order. From the stack with no layer, which wasn't the check's zero, they were 0.05 V off. The measured values were interpolated or scaled from other doses, and the other elements and quantities are unchecked at this one. No measured shift was compared for Zr.", "limits": "There is no silicon channel, gate metal or fixed charge, and the layer was put at the interface by hand. The potentials have no explicit long-range electrostatics. PET-MAD's energies favour large dipoles more than r²SCAN's do, so it probably exaggerates differences between layers. The slab's free faces can set its gap. The melt's height is fixed by an assumed volume for each oxide, which the added thickness mostly repeats.", "note": "This is one small glass. Its step scatters from glass to glass by 0.6 to 1.2 V, depending on the layer, so only the mean of many is a prediction. A state's shares are as the DFT code divides it among the atoms, and another division would give other shares.", "zero_of_the_shifts": "The blank only adds HfO₂ to HfO₂, which should shift nothing, yet its vacuum step lies 0.21 ± 0.05 V from that of the stack with no layer, for an unknown cause. So the zero of these shifts is unsure by about that much, and those from the blank were mostly more negative than the measured ones. This layer's mean shift is negative from the blank and positive from the stack with no layer, so the calculation doesn't show which way it moves a threshold.", "threshold_shift_of_all_cells_V": {"mean": -0.005, "standard_error": 0.066, "cells": 126, "mean_from_the_stack_with_no_layer": 0.207}, "r2SCAN": {"vacuum_step_hafnia_less_silica_eV": -1.901, "slab_gap_eV": 4.213, "highest_filled_state_shares": {"O": 0.95, "Si": 0.02, "Hf": 0.02, "Zr": 0.01}, "lowest_empty_state_shares": {"O": 0.39, "Si": 0.0, "Hf": 0.2, "Zr": 0.41}, "threshold_shift_V": 0.513, "largest_force_left_eV_per_angstrom": 0.112, "dopants": {"Zr": {"effective_coordination_number": 4.91, "oxygen_bond_angstrom": 2.057, "share_of_its_oxygens_on_Si": 0.31, "share_of_its_oxygens_on_Hf": 0.62}}, "Si_O_Si_bridges": 44, "oxygens_on_one_Si": 8, "O_O_bonds": 0}, "structure_from_the_learned_potentials": {"cell_angstrom": [10.5, 10.5, 28.0], "elements": "O O Si O Si O O O O O Si Si O O O O O O O Si O O Si O O O O O Si O O O O Si O Si O Si O O Si O O O Si O O O Si O Si Si Si Si Si O O O O O O O O O Si Si Si Si O Si O Si O O O Hf O O O O O O O Hf Hf O O O O O Hf Hf O O O O O O Hf Hf O O Hf O Hf O O Hf Hf O Hf Hf O O Hf O Hf O O Hf O O O O O O Hf O Hf O O Hf O O O Hf O Hf Hf O O Hf Hf O O O O O O O Zr O Zr Zr Zr O", "tags": "111011001000011111000100110010101011101010011011010000000011000001111111212212121112222111212211112111111221122112221222212122221122111211222112111111111111", "positions_angstrom": [[3.499, 5.198, 12.039], [10.384, 4.738, 9.752], [2.36, 0.329, 9.566], [2.556, 7.418, 8.797], [1.713, 2.03, 12.069], [5.828, 0.192, 17.278], [2.048, 0.667, 7.97], [3.734, 3.728, 6.037], [1.386, 9.593, 9.945], [0.396, 8.59, 7.753], [4.088, 7.032, 8.447], [5.14, 9.681, 6.918], [4.251, 5.845, 7.36], [2.88, 2.712, 12.97], [4.968, 3.179, 11.62], [8.352, 3.876, 12.241], [10.455, 7.451, 9.773], [0.544, 3.164, 12.068], [7.866, 5.01, 7.648], [4.957, 4.532, 6.721], [5.914, 10.472, 8.12], [8.275, 10.46, 9.347], [1.022, 4.642, 8.611], [4.654, 8.32, 7.657], [6.78, 1.679, 10.658], [6.169, 9.102, 10.295], [7.579, 8.41, 7.948], [7.849, 2.363, 8.387], [9.488, 2.717, 12.186], [9.134, 9.117, 5.876], [1.159, 0.661, 12.72], [1.551, 3.405, 7.699], [7.226, 4.502, 9.989], [1.189, 8.236, 9.101], [5.054, 0.473, 12.039], [10.463, 6.13, 10.659], [1.816, 9.131, 14.183], [7.139, 3.821, 8.467], [9.768, 9.51, 13.915], [9.204, 5.132, 5.505], [2.93, 5.8, 10.673], [6.347, 9.361, 5.843], [3.873, 10.435, 6.245], [2.418, 4.854, 9.455], [4.83, 9.666, 11.086], [7.524, 7.031, 5.762], [4.327, 6.509, 9.997], [2.134, 1.62, 10.533], [2.306, 0.413, 6.387], [3.823, 10.181, 9.897], [7.704, 5.474, 6.099], [7.001, 9.549, 8.943], [0.225, 5.644, 5.892], [2.143, 3.384, 6.157], [7.676, 8.526, 6.323], [5.615, 3.677, 7.938], [6.231, 4.824, 5.693], [2.024, 1.841, 5.653], [4.266, 8.671, 12.243], [9.312, 1.884, 10.779], [0.423, 7.21, 5.436], [0.58, 5.734, 7.486], [1.295, 9.807, 5.721], [1.266, 4.502, 5.328], [0.193, 8.676, 6.161], [0.707, 10.319, 14.036], [7.743, 5.131, 11.407], [8.109, 1.5, 9.782], [9.036, 6.145, 11.404], [5.842, 1.87, 11.938], [6.631, 5.842, 12.353], [4.017, 3.859, 12.746], [9.298, 6.707, 20.837], [5.777, 5.632, 16.878], [7.548, 9.46, 22.611], [5.801, 8.171, 22.231], [4.152, 0.098, 15.224], [2.303, 4.187, 20.648], [9.284, 2.445, 16.954], [4.052, 1.777, 22.67], [7.558, 2.785, 18.9], [6.44, 2.157, 13.395], [9.229, 2.09, 13.642], [9.305, 2.928, 22.236], [0.55, 0.343, 21.137], [5.806, 4.179, 20.651], [0.554, 1.777, 22.664], [2.308, 2.39, 16.913], [0.489, 0.013, 18.965], [6.492, 2.842, 16.598], [9.299, 8.172, 22.23], [9.292, 9.046, 18.6], [4.046, 9.461, 22.605], [7.55, 7.019, 22.658], [0.61, 2.803, 18.718], [4.253, 8.017, 18.334], [4.3, 2.754, 18.323], [2.232, 10.395, 17.123], [7.55, 5.588, 21.131], [7.593, 1.299, 17.454], [7.619, 10.474, 19.092], [7.517, 4.866, 15.024], [5.813, 9.272, 18.63], [2.186, 7.715, 16.98], [2.29, 9.092, 18.56], [4.047, 7.021, 22.657], [4.05, 4.216, 22.603], [2.439, 3.789, 18.451], [0.576, 1.279, 17.212], [0.546, 9.462, 22.602], [4.049, 5.59, 21.131], [9.352, 3.868, 18.525], [9.226, 10.334, 17.092], [7.554, 1.775, 22.672], [4.051, 0.343, 21.143], [0.552, 4.218, 22.599], [3.889, 1.031, 17.019], [5.804, 9.43, 20.653], [2.301, 6.71, 20.833], [5.805, 2.925, 22.238], [2.303, 1.457, 20.849], [7.644, 0.689, 15.386], [5.8, 6.703, 20.841], [9.514, 5.219, 16.952], [2.298, 9.433, 20.647], [9.302, 4.182, 20.648], [2.303, 2.929, 22.233], [5.803, 1.454, 20.856], [3.876, 6.483, 17.058], [7.267, 7.667, 15.217], [9.301, 1.458, 20.852], [7.552, 0.34, 21.144], [0.55, 5.311, 19.024], [0.579, 0.791, 15.294], [4.065, 5.273, 18.882], [2.299, 8.173, 22.227], [0.509, 7.954, 18.874], [5.923, 4.008, 18.342], [0.549, 5.592, 21.126], [7.555, 4.216, 22.606], [9.294, 9.433, 20.651], [7.665, 2.722, 14.736], [0.597, 6.515, 17.418], [0.551, 7.022, 22.653], [4.74, 4.386, 14.098], [2.246, 5.202, 16.982], [1.467, 6.31, 11.311], [4.395, 7.242, 15.122], [9.509, 7.791, 16.744], [3.965, 0.001, 18.988], [3.74, 8.999, 14.195], [7.405, 8.061, 18.16], [8.504, 9.356, 15.357], [6.027, 5.928, 14.24], [7.81, 6.365, 16.833], [7.629, 5.34, 18.793]]}, "structure_after_r2SCAN": {"cell_angstrom": [10.5, 10.5, 28.0], "elements": "O O Si O Si O O O O O Si Si O O O O O O O Si O O Si O O O O O Si O O O O Si O Si O Si O O Si O O O Si O O O Si O Si Si Si Si Si O O O O O O O O O Si Si Si Si O Si O Si O O O Hf O O O O O O O Hf Hf O O O O O Hf Hf O O O O O O Hf Hf O O Hf O Hf O O Hf Hf O Hf Hf O O Hf O Hf O O Hf O O O O O O Hf O Hf O O Hf O O O Hf O Hf Hf O O Hf Hf O O O O O O O Zr O Zr Zr Zr O", "tags": "111011001000011111000100110010101011101010011011010000000011000001111111212212121112222111212211112111111221122112221222212122221122111211222112111111111111", "positions_angstrom": [[3.574, 4.946, 11.982], [10.426, 4.716, 9.788], [2.426, 0.247, 9.524], [2.556, 7.418, 8.797], [1.931, 1.763, 12.044], [6.283, -0.798, 17.021], [2.048, 0.667, 7.97], [3.734, 3.728, 6.037], [1.372, 9.594, 9.939], [0.396, 8.59, 7.753], [4.088, 7.032, 8.447], [5.14, 9.681, 6.918], [4.251, 5.845, 7.36], [3.073, 2.442, 12.963], [5.191, 3.027, 11.647], [8.635, 3.658, 12.104], [10.52, 7.411, 9.832], [0.756, 2.882, 12.084], [7.866, 5.01, 7.648], [4.957, 4.532, 6.721], [5.914, 10.472, 8.12], [8.328, 10.414, 9.244], [1.022, 4.642, 8.611], [4.654, 8.32, 7.657], [7.058, 1.539, 10.761], [6.245, 9.024, 10.273], [7.579, 8.41, 7.948], [7.849, 2.363, 8.387], [9.703, 2.458, 11.974], [9.134, 9.117, 5.876], [1.478, 0.296, 12.561], [1.551, 3.405, 7.699], [7.311, 4.438, 9.988], [1.189, 8.236, 9.101], [5.076, 0.361, 11.901], [10.557, 6.092, 10.716], [2.138, 8.594, 13.9], [7.139, 3.821, 8.467], [10.12, 8.876, 13.51], [9.204, 5.132, 5.505], [2.998, 5.685, 10.68], [6.347, 9.361, 5.843], [3.873, 10.435, 6.245], [2.435, 4.83, 9.429], [4.873, 9.529, 11.013], [7.524, 7.031, 5.762], [4.335, 6.468, 9.992], [2.359, 1.543, 10.485], [2.306, 0.413, 6.387], [3.835, 9.964, 9.829], [7.704, 5.474, 6.099], [7.001, 9.549, 8.943], [0.225, 5.644, 5.892], [2.143, 3.384, 6.157], [7.676, 8.526, 6.323], [5.615, 3.677, 7.938], [6.231, 4.824, 5.693], [2.024, 1.841, 5.653], [4.462, 8.432, 12.13], [9.593, 1.827, 10.472], [0.423, 7.21, 5.436], [0.58, 5.734, 7.486], [1.295, 9.807, 5.721], [1.266, 4.502, 5.328], [0.193, 8.676, 6.161], [1.013, 9.749, 13.712], [7.944, 4.937, 11.393], [8.243, 1.447, 9.687], [9.147, 6.055, 11.497], [5.998, 1.671, 11.939], [6.794, 5.52, 12.37], [4.143, 3.638, 12.719], [9.768, 5.678, 20.582], [6.216, 4.836, 16.677], [8.019, 8.431, 22.356], [6.271, 7.142, 21.976], [4.593, -0.518, 14.985], [2.773, 3.158, 20.392], [9.665, 1.535, 16.72], [4.522, 0.748, 22.414], [7.985, 1.817, 18.684], [6.582, 1.814, 13.425], [9.377, 1.552, 13.264], [9.775, 1.899, 21.98], [1.02, -0.686, 20.881], [6.276, 3.15, 20.395], [1.024, 0.748, 22.409], [2.747, 1.472, 16.707], [0.946, -0.982, 18.692], [6.837, 1.95, 16.448], [9.769, 7.143, 21.974], [9.762, 8.083, 18.329], [4.516, 8.432, 22.35], [8.02, 5.99, 22.402], [1.028, 1.822, 18.479], [4.667, 7.064, 18.12], [4.728, 1.819, 18.161], [2.693, 9.476, 16.837], [8.02, 4.559, 20.876], [8.006, 0.362, 17.24], [8.078, 9.501, 18.835], [7.925, 4.123, 14.926], [6.275, 8.273, 18.37], [2.605, 6.806, 16.703], [2.736, 8.15, 18.286], [4.518, 5.992, 22.402], [4.52, 3.188, 22.348], [2.857, 2.871, 18.214], [1.028, 0.353, 16.986], [1.016, 8.434, 22.346], [4.519, 4.561, 20.876], [9.782, 2.899, 18.282], [9.635, 9.408, 16.826], [8.024, 0.746, 22.417], [4.521, -0.686, 20.888], [1.022, 3.189, 22.343], [4.359, 0.164, 16.863], [6.274, 8.401, 20.397], [2.771, 5.681, 20.578], [6.275, 1.896, 21.982], [2.773, 0.428, 20.594], [8.059, -0.104, 15.117], [6.27, 5.675, 20.586], [9.984, 4.271, 16.74], [2.768, 8.404, 20.392], [9.773, 3.153, 20.392], [2.773, 1.9, 21.978], [6.274, 0.425, 20.6], [4.299, 5.587, 16.792], [7.728, 6.905, 15.082], [9.771, 0.429, 20.596], [8.022, -0.689, 20.889], [1.053, 4.31, 18.772], [0.82, 0.082, 15.058], [4.513, 4.319, 18.64], [2.769, 7.144, 21.971], [0.978, 6.971, 18.647], [6.34, 3.099, 18.132], [1.02, 4.563, 20.87], [8.025, 3.187, 22.35], [9.764, 8.404, 20.395], [8.022, 2.016, 14.643], [1.058, 5.561, 17.182], [1.021, 5.993, 22.398], [4.823, 4.094, 14.111], [2.702, 4.277, 16.736], [1.566, 6.223, 11.364], [4.859, 6.677, 15.039], [9.987, 6.853, 16.525], [4.425, -0.967, 18.742], [4.048, 8.384, 14.075], [7.885, 7.08, 18.01], [8.944, 8.601, 15.028], [6.394, 5.353, 14.262], [8.317, 5.463, 16.643], [8.087, 4.361, 18.552]]}, "run_times": ["melt and quench of 2 cells with the learned potential PET-MAD, 64 runs (156 atoms): 1,876 to 5,556 s each on 4 vCPUs (AMD EPYC, Intel Xeon).", "r²SCAN relaxation, 128 runs (156 atoms): 100 to 693 s each on 16 vCPUs (AMD EPYC, Intel Xeon).", "HSE06 single point, 4 runs (156 atoms): 367 to 879 s each on 16 vCPUs (AMD EPYC, Intel Xeon)."]}